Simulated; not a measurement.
{"series": "The size of P on a site of Co in metals", "what_changes": "the host", "about": "These values are gathered from the members' own records, and the series may have further members that aren't given here. A pair of members is compared in the methods that have both. The methods disagree on it if two put it in opposite orders, each by more than any stated margin, and it's otherwise too close to tell if one is within that margin. Signs are counted likewise. A percentage is null where the mean size is within the margin. Agreement between methods doesn't show that they're right.", "quantities": [{"quantity": "the relaxation volume, in Å³", "methods_and_checks": ["Plane-wave PAW DFT, from supercells' stresses, with each method on its own lattice. On about 4×4×4 k-points the main method (PBEsol, or RPBE in Fe, Co and Ni) missed 63 measured volumes of solutes and vacancies in elemental metals by just over 25% of their mean size on average, with every clear sign right, which narrowly fails a mark that was set beforehand. It was worst in iron and for both vacancies that were checked, whose contractions came out about twice the measured ones. No compound was checked. The series' departures from straight lines depend on the k-mesh, and are unsure."], "members": [{"member": "B20 CoSi", "PBEsol": 7.4, "r²SCAN": 7.7, "RPBE": 8.1}, {"member": "fluorite-type CoSi2", "PBEsol": 6.7, "r²SCAN": 6.5, "RPBE": 6.9}], "agreement": {"margin": 0.7, "all methods": {"on_each_member's_sign": {"agree": 2, "disagree": 0}, "on_each_pair's_order": {"agree": 0, "disagree": 0, "too_close_to_tell": 1}}, "r²SCAN against PBEsol": {"on_each_member's_sign": {"agree": 2, "disagree": 0}, "on_each_pair's_order": {"agree": 0, "disagree": 0, "too_close_to_tell": 1}, "mean_difference": 0.05, "mean_absolute_difference_as_percent_of_the_mean_size": 3.5, "mean_absolute_difference_in_changes_between_members_as_percent_of_their_mean_size": 71.4}, "RPBE against PBEsol": {"on_each_member's_sign": {"agree": 2, "disagree": 0}, "on_each_pair's_order": {"agree": 0, "disagree": 0, "too_close_to_tell": 1}, "mean_difference": 0.45, "mean_absolute_difference_as_percent_of_the_mean_size": 6.4, "mean_absolute_difference_in_changes_between_members_as_percent_of_their_mean_size": 71.4}}}]}